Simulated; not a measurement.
{"formula": "TlBeSbCl6", "space_group": "P3", "property": "one free layer's structure and bands, and the energy to peel it off the crystal", "method": {"name": "r²SCAN+rVV10", "program": "dft", "known_error": "In our tests its exfoliation energies lay within the wide scatter of measurements for three crystals and 35% under the one measurement for a fourth, the gaps of 11 monolayers were on average a fifth narrower than tunnelling spectra give on a substrate (which itself narrows them), and the ionisation energies of three dichalcogenides were within 0.15 eV of the usual values on a substrate, so that with the narrow gaps their affinities came out 0.4 to 0.6 eV too large, while wide-gap BN's ionisation energy was 1.5 eV too small."}, "notes": ["Energies are for each Å² that the layer has in the crystal.", "A layer's two faces differ, and the crystal's layers all point one way, so the free layer's energy includes that of the field across it, which the crystal lacks.", "The layer is polar, so its ionisation energies and affinities are for its lower face and then its upper one, by the heights in its structure.", "The layer's values leave out spin–orbit coupling, which can narrow a gap by up to about 1 eV, and move its edges, where they have Tl or Sb states.", "The layer was relaxed with about 14 Å of vacuum between its images, keeping its symmetry, and wasn't tested for distortions or unstable vibrations. Its cell is converged to about 0.3% by its stress, with any steps made between relaxations in fixed cells.", "The space group and the ground state are the bulk crystal's, as are the sizes of the errors in the later notes, though their warnings about the method hold for the layer too.", "The remaining notes are on the crystal's structure and ground state.", "Without spin–orbit coupling, the gap in r²SCAN+rVV10 of a halide of Tl or Pb is typically about 10% too narrow.", "With spin–orbit coupling a gap in r²SCAN+rVV10 is usually too narrow, so it needn't be nearer the real one than the gap without."], "caution": "Some of these results are doubtful; see the notes after them.", "structure": {"free_layer": {"layer_group_in_its_standard_setting": "p3", "cell": {"a": 6.693, "b": 6.693, "gamma": 120.0}, "columns": ["element", "x", "y", "height_Å"], "atoms": [["Tl", 0.0, 0.0, 1.952], ["Be", 0.6667, 0.3333, 2.263], ["Sb", 0.3333, 0.6667, -2.263], ["Cl", 0.0377, 0.6902, -1.152], ["Cl", 0.3098, 0.3475, -1.152], ["Cl", 0.6525, 0.9623, -1.152], ["Cl", 0.4776, 0.0059, 2.247], ["Cl", 0.5282, 0.5224, 2.247], ["Cl", 0.9941, 0.4718, 2.247]], "relaxed_in": "r²SCAN+rVV10"}, "bulk_crystal": {"cell": {"a": 6.83, "c": 6.111}, "sites": [["Tl", "1a", 0, 0, 0], ["Be", "1b", "1/3", "2/3", 0.4014], ["Sb", "1c", "2/3", "1/3", 0.6593], ["Cl", "3d", 0.111, 0.7634, 0.3984], ["Cl", "3d", 0.4632, 0.0063, 0.8853]], "relaxed_in": "r²SCAN+rVV10", "starting_structure": "a calculated one from the Alexandria database"}}, "values": {"exfoliation_energy_meV_per_Å2": 25.4, "exfoliation_energy_meV_per_atom": 114, "exfoliation_energy_without_relaxing_the_layer_meV_per_Å2": 53.4, "layer_band_gap_eV": 3.33, "layer_gap_is_direct": false, "layer_least_direct_gap_eV": 3.48, "layer_valence_top_at": "Γ", "layer_conduction_bottom_at": "K", "layer_ionisation_energy_eV": [5.04, 7.19], "layer_electron_affinity_eV": [1.71, 3.86], "layer_step_in_vacuum_level_eV": 2.14, "layer_magnetic_order": "none", "layer_thickness_between_outermost_nuclei_Å": 4.53, "layer_strain_when_freed_percent": -2.0, "layer_spacing_in_the_crystal_Å": 6.11, "shortest_contact_between_layers_Å": 3.39}, "ground_state": {"method": "r²SCAN+rVV10", "program": "dft", "energy_above_hull_meV_per_atom": 56, "magnetic_order": "none"}, "notes_on_the_results": {"notes": ["The layer changes its shape when it's freed, with atoms moving by up to 2.0 Å.", "Where the edges lie is less sure than the gap, since other valleys may come close.", "The layer's gap in HSE06 isn't given, since that is set up only for a layer with a gap of its own whose two faces' vacuum levels differ by under 0.5 eV.", "In the DFT code's r²SCAN+rVV10, with no dipole correction, the layer's gap is 3.36 eV with spin–orbit coupling and 3.57 eV without. Without the dipole correction, the field of the layer's images can move both these results, so neither can be set against the 3.33 eV that it has with that correction.", "The gap with spin–orbit coupling isn't given as a value, since its run lacks a dipole correction.", "The free layer's field may be why its gap is narrower than the crystal's. Its two edges would then lie towards opposite faces, and light might be only weakly absorbed between them. Neither was calculated.", "The shortest contact between the crystal's layers is Sb–Cl, which may be partly a chemical bond, unlike those in the van der Waals crystals of our tests.", "The remaining notes are on the crystal's structure and ground state.", "The crystal's relaxation moved far from the starting structure."]}, "run_times": {"this_property": ["r²SCAN+rVV10 single point, 8 runs (9 atoms): from 5 s to 12 s (both of those: 80 k-points) on 4 vCPUs (AMD EPYC), summing to 67 s.", "r²SCAN+rVV10 relaxation in a fixed cell, 3 runs (9 atoms, 16 k-points, cell with vacuum): from 9 s (6 steps) to 28 s (14 steps) on 16 vCPUs (Intel Xeon), summing to 48 s.", "r²SCAN+rVV10 single point with band energies, 4 runs (9 atoms, cell with vacuum): from 9 s (12 k-points, bands at 13 k-points) to 14 s (12 k-points, bands at 17 k-points) on 4 vCPUs (AMD EPYC), summing to 47 s.", "r²SCAN+rVV10+SOC single point with band energies, 2 runs (9 atoms, 9 k-points, cell with vacuum): 13 s (bands at 11 k-points) and 13 s (with a search for the band edges over many further k-points) on 16 vCPUs (Intel Xeon).", "Together these used 27 vCPU-minutes."]}}